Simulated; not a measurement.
{"material": "amorphous Zn₀.₈Tm₀.₂O₀.₉₄N₀.₁ on GaN", "family": "amorphous insulators on GaN and silicon carbide", "design": {"channel": "GaN", "host": "Zn", "guest": "Tm", "share": 0.2, "nitrogen": 0.1}, "what": "one periodic stack of amorphous Zn₀.₈Tm₀.₂O₀.₉₄N₀.₁ and GaN(0001), with two interfaces", "formula": "Ga120Tm13Zn52H18N127O70", "method": "Quenched from the melt with the learned potential PET-MAD, and partly relaxed in r²SCAN (our DFT code) with the channel's inner planes held. The barriers use this stack's line-up, HSE06 edges for the channel, and dielectric-dependent PBE0 edges for the vibrating glass. The channel is two mirrored halves, whose backs are capped with hydrogen and face each other across a gap.", "check_against_measurements": {"summary": "Barriers for holes were compared with 18 photoemission values from three groups, mostly of simple oxides on GaN. A change of insulator within one group's values was 0.63 eV off, against 1.03 eV for predicting no change, but among the metal oxides alone it was hardly better than predicting no change. Barriers for electrons failed the same check (1.6 eV off, no better than no change), and oxynitrides, the interface's own dipole and the other properties are unchecked.", "properties": {"barrier for holes": {"bar": "missed, with an error in a change of 0.63 eV, where 0.5 was allowed and predicting no change gives 1.03", "least_change_taken_as_resolved": "0.65 eV"}}, "failed": {"barrier for electrons": "an error in a change of 1.63 eV, against a bar of 0.50 and 1.60 for predicting no change"}}, "known_limit": "Against 12 measured cases on GaN and SiC, ten of this method's conduction edges were within about 0.8 eV, as often high as low. MgO's was about 3 eV too low, and that of an oxide of Al and Ti 1.5 eV too high. So a change in the barrier for electrons between insulators was no better than predicting none. Where our DFT code holds a lanthanide's 4f shell in the core, it uses pslibrary's PAW files with an added f projector. That projector was set by agreement with VASP, so a repeat in VASP isn't wholly independent.", "caveats": ["The learned potential treated Tm as Lu. DFT has Tm with its 4f shell in the core, so the edges leave out any 4f levels.", "By our own rule, a cell is partly crystallised if its cations' strongest Bragg peak is over half a perfect crystal's. Glassy ones have 0.15 to 0.4 of it, and some lie between.", "The hybrid's gaps of these glasses can miss those of real films by about 2 eV either way. Silica's is 9.9 eV against a measured 8.9 (Afanas'ev and Stesmans, 2000), and MgO's barriers on GaN are 2.3 eV for holes and 0.1 for electrons, against a measured 1.2 and 2.8 (Supardan and colleagues, 2019)."], "against_photoemission": "This very pair wasn't compared. In the check's ZnO on GaN, the barrier for holes is 0.71 eV below one group's measured value. Nitrogen moves the valence edge, and this design may miss by another amount.", "quench_ps": 13.8, "partly_crystallised": false, "strongest_bragg_peak_of_the_cations": 0.384, "barriers_ev": {"electrons": -0.438, "holes": 0.316}, "r2scan_gap_at_one_k_point_ev": 1.742, "largest_force_left_ev_angstrom": 0.282, "structure_from_learned_potential": {"lattice_angstrom": [[9.567, 5.524, 0.0], [-9.567, 5.524, 0.0], [0.0, 0.0, 47.508]], "sites_fractional": [["Ga", 0.9976, 0.498, 0.589], ["Ga", 0.1618, 0.8349, 0.5899], ["Ga", 0.9973, 0.9989, 0.5897], ["Ga", 0.1638, 0.3317, 0.5895], ["Ga", 0.3332, 0.666, 0.5906], ["Ga", 0.3315, 0.168, 0.592], ["Ga", 0.4996, 0.502, 0.5905], ["Ga", 0.667, 0.8355, 0.5904], ["Ga", 0.4946, 0.9975, 0.5897], ["Ga", 0.6652, 0.3352, 0.5897], ["Ga", 0.8318, 0.6678, 0.589], ["Ga", 0.8278, 0.1681, 0.5898], ["N", 0.1669, 0.668, 0.5776], ["N", 0.3299, 0.0017, 0.5773], ["N", 0.1657, 0.1654, 0.5772], ["N", 0.3319, 0.4998, 0.5772], ["N", 0.4986, 0.8323, 0.5772], ["N", 0.4969, 0.3339, 0.5776], ["N", 0.6643, 0.6681, 0.5769], ["N", 0.8315, 0.0021, 0.577], ["N", 0.6607, 0.1661, 0.5767], ["N", 0.8316, 0.5004, 0.5764], ["N", 0.9968, 0.8336, 0.5759], ["N", 0.9972, 0.3312, 0.5764], ["Ga", 0.1671, 0.6671, 0.536], ["Ga", 0.3329, 0.0007, 0.536], ["Ga", 0.167, 0.1663, 0.536], ["Ga", 0.3334, 0.5001, 0.5359], ["Ga", 0.5, 0.8331, 0.5359], ["Ga", 0.4992, 0.3331, 0.5361], ["Ga", 0.6662, 0.6669, 0.5358], ["Ga", 0.8332, 0.0002, 0.5359], ["Ga", 0.666, 0.1666, 0.5356], ["Ga", 0.8331, 0.5, 0.5355], ["Ga", 0.9998, 0.8335, 0.5354], ["Ga", 0.9997, 0.3328, 0.5355], ["N", 0.0, 0.5, 0.5224], ["N", 0.1667, 0.8333, 0.5224], ["N", 0.0, 0.0, 0.5224], ["N", 0.1667, 0.3333, 0.5224], ["N", 0.3333, 0.6667, 0.5224], ["N", 0.3333, 0.1667, 0.5224], ["N", 0.5, 0.5, 0.5224], ["N", 0.6667, 0.8333, 0.5224], ["N", 0.5, 0.0, 0.5224], ["N", 0.6667, 0.3333, 0.5224], ["N", 0.8333, 0.6667, 0.5224], ["N", 0.8333, 0.1667, 0.5224], ["Ga", 0.0, 0.5, 0.4812], ["Ga", 0.1667, 0.8333, 0.4812], ["Ga", 0.0, 0.0, 0.4812], ["Ga", 0.1667, 0.3333, 0.4812], ["Ga", 0.3333, 0.6667, 0.4812], ["Ga", 0.3333, 0.1667, 0.4812], ["Ga", 0.5, 0.5, 0.4812], ["Ga", 0.6667, 0.8333, 0.4812], ["Ga", 0.5, 0.0, 0.4812], ["Ga", 0.6667, 0.3333, 0.4812], ["Ga", 0.8333, 0.6667, 0.4812], ["Ga", 0.8333, 0.1667, 0.4812], ["N", 0.1667, 0.6667, 0.4678], ["N", 0.3333, 1.0, 0.4678], ["N", 0.1667, 0.1667, 0.4678], ["N", 0.3333, 0.5, 0.4678], ["N", 0.5, 0.8333, 0.4678], ["N", 0.5, 0.3333, 0.4678], ["N", 0.6667, 0.6667, 0.4678], ["N", 0.8333, 1.0, 0.4678], ["N", 0.6667, 0.1667, 0.4678], ["N", 0.8333, 0.5, 0.4678], ["N", 0.0, 0.8333, 0.4678], ["N", 1.0, 0.3333, 0.4678], ["Ga", 0.1667, 0.6667, 0.4266], ["Ga", 0.3333, 1.0, 0.4266], ["Ga", 0.1667, 0.1667, 0.4266], ["Ga", 0.3333, 0.5, 0.4266], ["Ga", 0.5, 0.8333, 0.4266], ["Ga", 0.5, 0.3333, 0.4266], ["Ga", 0.6667, 0.6667, 0.4266], ["Ga", 0.8333, 1.0, 0.4266], ["Ga", 0.6667, 0.1667, 0.4266], ["Ga", 0.8333, 0.5, 0.4266], ["Ga", 0.0, 0.8333, 0.4266], ["Ga", 1.0, 0.3333, 0.4266], ["N", 0.0, 0.5, 0.4131], ["N", 0.1667, 0.8333, 0.4131], ["N", 0.0, 0.0, 0.4131], ["N", 0.1667, 0.3333, 0.4131], ["N", 0.3333, 0.6667, 0.4131], ["N", 0.3333, 0.1667, 0.4131], ["N", 0.5, 0.5, 0.4131], ["N", 0.6667, 0.8333, 0.4131], ["N", 0.5, 0.0, 0.4131], ["N", 0.6667, 0.3333, 0.4131], ["N", 0.8333, 0.6667, 0.4131], ["N", 0.8333, 0.1667, 0.4131], ["Ga", 0.0, 0.5, 0.3719], ["Ga", 0.1667, 0.8333, 0.3719], ["Ga", 0.0, 0.0, 0.3719], ["Ga", 0.1667, 0.3333, 0.3719], ["Ga", 0.3333, 0.6667, 0.3719], ["Ga", 0.3333, 0.1667, 0.3719], ["Ga", 0.5, 0.5, 0.3719], ["Ga", 0.6667, 0.8333, 0.3719], ["Ga", 0.5, 0.0, 0.3719], ["Ga", 0.6667, 0.3333, 0.3719], ["Ga", 0.8333, 0.6667, 0.3719], ["Ga", 0.8333, 0.1667, 0.3719], ["N", 0.1667, 0.6667, 0.3584], ["N", 0.3333, 1.0, 0.3584], ["N", 0.1667, 0.1667, 0.3584], ["N", 0.3333, 0.5, 0.3584], ["N", 0.5, 0.8333, 0.3584], ["N", 0.5, 0.3333, 0.3584], ["N", 0.6667, 0.6667, 0.3584], ["N", 0.8333, 1.0, 0.3584], ["N", 0.6667, 0.1667, 0.3584], ["N", 0.8333, 0.5, 0.3584], ["N", 0.0, 0.8333, 0.3584], ["N", 1.0, 0.3333, 0.3584], ["H", 0.3333, 1.0, 0.337], ["H", 0.1667, 0.1667, 0.337], ["H", 0.3333, 0.5, 0.337], ["H", 0.5, 0.8333, 0.337], ["H", 0.6667, 0.6667, 0.337], ["H", 0.6667, 0.1667, 0.337], ["H", 0.8333, 0.5, 0.337], ["H", 0.0, 0.8333, 0.337], ["H", 1.0, 0.3333, 0.337], ["Ga", 0.0022, 0.5041, 0.9987], ["Ga", 0.1703, 0.8354, 0.0003], ["Ga", 0.0048, 0.0059, 0.9973], ["Ga", 0.1709, 0.3388, 0.002], ["Ga", 0.3358, 0.6693, 0.0023], ["Ga", 0.3381, 0.167, 0.0006], ["Ga", 0.5034, 0.5026, 0.0005], ["Ga", 0.6721, 0.8404, 0.0004], ["Ga", 0.505, 0.0024, 0.9991], ["Ga", 0.6735, 0.3386, 0.998], ["Ga", 0.8359, 0.671, 0.9994], ["Ga", 0.8348, 0.1694, 0.001], ["N", 0.1681, 0.6691, 0.014], ["N", 0.3373, 0.001, 0.0134], ["N", 0.1714, 0.1695, 0.0131], ["N", 0.3385, 0.5034, 0.0145], ["N", 0.5044, 0.837, 0.0139], ["N", 0.5043, 0.3355, 0.0128], ["N", 0.6695, 0.6709, 0.013], ["N", 0.8393, 0.0038, 0.0136], ["N", 0.6678, 0.1709, 0.013], ["N", 0.8358, 0.5048, 0.0131], ["N", 0.0033, 0.8382, 0.0125], ["N", 0.0026, 0.3376, 0.0139], ["Ga", 0.166, 0.6666, 0.0548], ["Ga", 0.334, 0.9999, 0.0546], ["Ga", 0.1667, 0.1661, 0.0544], ["Ga", 0.3343, 0.5004, 0.0553], ["Ga", 0.5011, 0.8344, 0.0548], ["Ga", 0.5011, 0.3335, 0.0542], ["Ga", 0.6674, 0.6674, 0.0544], ["Ga", 0.8347, 0.0005, 0.0545], ["Ga", 0.6665, 0.1675, 0.0543], ["Ga", 0.8337, 0.5004, 0.0541], ["Ga", 0.0003, 0.8342, 0.054], ["Ga", 0.0001, 0.3342, 0.0547], ["N", 0.0, 0.5, 0.0681], ["N", 0.1667, 0.8333, 0.0681], ["N", 0.0, 0.0, 0.0681], ["N", 0.1667, 0.3333, 0.0681], ["N", 0.3333, 0.6667, 0.0681], ["N", 0.3333, 0.1667, 0.0681], ["N", 0.5, 0.5, 0.0681], ["N", 0.6667, 0.8333, 0.0681], ["N", 0.5, 0.0, 0.0681], ["N", 0.6667, 0.3333, 0.0681], ["N", 0.8333, 0.6667, 0.0681], ["N", 0.8333, 0.1667, 0.0681], ["Ga", 0.0, 0.5, 0.1093], ["Ga", 0.1667, 0.8333, 0.1093], ["Ga", 0.0, 0.0, 0.1093], ["Ga", 0.1667, 0.3333, 0.1093], ["Ga", 0.3333, 0.6667, 0.1093], ["Ga", 0.3333, 0.1667, 0.1093], ["Ga", 0.5, 0.5, 0.1093], ["Ga", 0.6667, 0.8333, 0.1093], ["Ga", 0.5, 0.0, 0.1093], ["Ga", 0.6667, 0.3333, 0.1093], ["Ga", 0.8333, 0.6667, 0.1093], ["Ga", 0.8333, 0.1667, 0.1093], ["N", 0.1667, 0.6667, 0.1228], ["N", 0.3333, 1.0, 0.1228], ["N", 0.1667, 0.1667, 0.1228], ["N", 0.3333, 0.5, 0.1228], ["N", 0.5, 0.8333, 0.1228], ["N", 0.5, 0.3333, 0.1228], ["N", 0.6667, 0.6667, 0.1228], ["N", 0.8333, 1.0, 0.1228], ["N", 0.6667, 0.1667, 0.1228], ["N", 0.8333, 0.5, 0.1228], ["N", 0.0, 0.8333, 0.1228], ["N", 1.0, 0.3333, 0.1228], ["Ga", 0.1667, 0.6667, 0.164], ["Ga", 0.3333, 1.0, 0.164], ["Ga", 0.1667, 0.1667, 0.164], ["Ga", 0.3333, 0.5, 0.164], ["Ga", 0.5, 0.8333, 0.164], ["Ga", 0.5, 0.3333, 0.164], ["Ga", 0.6667, 0.6667, 0.164], ["Ga", 0.8333, 1.0, 0.164], ["Ga", 0.6667, 0.1667, 0.164], ["Ga", 0.8333, 0.5, 0.164], ["Ga", 0.0, 0.8333, 0.164], ["Ga", 1.0, 0.3333, 0.164], ["N", 0.0, 0.5, 0.1775], ["N", 0.1667, 0.8333, 0.1775], ["N", 0.0, 0.0, 0.1775], ["N", 0.1667, 0.3333, 0.1775], ["N", 0.3333, 0.6667, 0.1775], ["N", 0.3333, 0.1667, 0.1775], ["N", 0.5, 0.5, 0.1775], ["N", 0.6667, 0.8333, 0.1775], ["N", 0.5, 0.0, 0.1775], ["N", 0.6667, 0.3333, 0.1775], ["N", 0.8333, 0.6667, 0.1775], ["N", 0.8333, 0.1667, 0.1775], ["Ga", 0.0, 0.5, 0.2187], ["Ga", 0.1667, 0.8333, 0.2187], ["Ga", 0.0, 0.0, 0.2187], ["Ga", 0.1667, 0.3333, 0.2187], ["Ga", 0.3333, 0.6667, 0.2187], ["Ga", 0.3333, 0.1667, 0.2187], ["Ga", 0.5, 0.5, 0.2187], ["Ga", 0.6667, 0.8333, 0.2187], ["Ga", 0.5, 0.0, 0.2187], ["Ga", 0.6667, 0.3333, 0.2187], ["Ga", 0.8333, 0.6667, 0.2187], ["Ga", 0.8333, 0.1667, 0.2187], ["N", 0.1667, 0.6667, 0.2321], ["N", 0.3333, 1.0, 0.2321], ["N", 0.1667, 0.1667, 0.2321], ["N", 0.3333, 0.5, 0.2321], ["N", 0.5, 0.8333, 0.2321], ["N", 0.5, 0.3333, 0.2321], ["N", 0.6667, 0.6667, 0.2321], ["N", 0.8333, 1.0, 0.2321], ["N", 0.6667, 0.1667, 0.2321], ["N", 0.8333, 0.5, 0.2321], ["N", 0.0, 0.8333, 0.2321], ["N", 1.0, 0.3333, 0.2321], ["H", 0.3333, 1.0, 0.2536], ["H", 0.1667, 0.1667, 0.2536], ["H", 0.3333, 0.5, 0.2536], ["H", 0.5, 0.8333, 0.2536], ["H", 0.6667, 0.6667, 0.2536], ["H", 0.6667, 0.1667, 0.2536], ["H", 0.8333, 0.5, 0.2536], ["H", 0.0, 0.8333, 0.2536], ["H", 1.0, 0.3333, 0.2536], ["O", 0.3487, 0.2532, 0.7341], ["Zn", 0.1934, 0.1911, 0.707], ["Zn", 0.3423, 0.5076, 0.9435], ["Zn", 0.2333, 0.9113, 0.8096], ["N", 0.794, 0.7164, 0.7849], ["O", 0.5922, 0.8664, 0.7757], ["O", 0.0037, 0.2366, 0.9117], ["O", 0.336, 0.2962, 0.8511], ["Zn", 0.8997, 0.1915, 0.7048], ["Zn", 0.666, 0.6652, 0.648], ["O", 0.8103, 0.1702, 0.6288], ["O", 0.9958, 0.753, 0.9075], ["N", 0.0182, 0.0172, 0.9566], ["O", 0.781, 0.7597, 0.6806], ["Zn", 0.6504, 0.3034, 0.7024], ["Tm", 0.1644, 0.6719, 0.6525], ["O", 0.9864, 0.4819, 0.7574], ["O", 0.1377, 0.0265, 0.6824], ["N", 0.0021, 0.506, 0.9589], ["Zn", 0.9222, 0.9861, 0.8417], ["O", 0.9937, 0.4906, 0.6277], ["O", 0.8787, 0.4291, 0.8972], ["Zn", 0.1449, 0.1612, 0.65], ["O", 0.6066, 0.1261, 0.734], ["Zn", 0.779, 0.6167, 0.7075], ["Zn", 0.7125, 0.2871, 0.8858], ["Zn", 0.359, 0.4318, 0.821], ["N", 0.9457, 0.4025, 0.8182], ["O", 0.678, 0.8573, 0.961], ["Tm", 0.8485, 0.5249, 0.934], ["O", 0.4765, 0.4313, 0.7895], ["O", 0.9735, 0.1652, 0.6697], ["Tm", 0.0127, 0.5443, 0.7126], ["O", 0.8442, 0.3333, 0.7061], ["Zn", 0.6639, 0.0212, 0.8374], ["O", 0.9776, 0.7195, 0.7252], ["Tm", 0.4579, 0.9739, 0.7051], ["N", 0.2932, 0.1061, 0.7965], ["O", 0.6571, 0.5223, 0.91], ["O", 0.4758, 0.5693, 0.8527], ["O", 0.8377, 0.1719, 0.9626], ["Zn", 0.4836, 0.2498, 0.7965], ["O", 0.322, 0.3825, 0.6822], ["O", 0.1802, 0.3501, 0.9627], ["Zn", 0.6852, 0.0201, 0.751], ["O", 0.2947, 0.9199, 0.7374], ["Zn", 0.0002, 0.3368, 0.9499], ["Zn", 0.881, 0.7976, 0.8865], ["O", 0.15, 0.8384, 0.6286], ["Zn", 0.9572, 0.2457, 0.8018], ["O", 0.6819, 0.3621, 0.959], ["Zn", 0.346, 0.9938, 0.9429], ["O", 0.1219, 0.4945, 0.6774], ["O", 0.3507, 0.939, 0.9045], ["O", 0.6729, 0.8425, 0.6302], ["O", 0.667, 0.341, 0.6291], ["Tm", 0.9821, 0.8325, 0.6578], ["Zn", 0.745, 0.8577, 0.7906], ["Tm", 0.8568, 0.0349, 0.9352], ["O", 0.2279, 0.6007, 0.7305], ["O", 0.2254, 0.6922, 0.8475], ["Zn", 0.6646, 0.8051, 0.708], ["O", 0.6442, 0.1671, 0.8535], ["Zn", 0.8343, 0.017, 0.6462], ["Zn", 0.769, 0.6254, 0.8196], ["Zn", 0.8308, 0.5034, 0.6456], ["Zn", 0.4804, 0.4423, 0.7117], ["Zn", 0.138, 0.892, 0.7112], ["Tm", 0.1695, 0.2515, 0.8836], ["Tm", 0.1765, 0.7982, 0.8818], ["Tm", 0.5387, 0.429, 0.8715], ["O", 0.5235, 0.1469, 0.6763], ["O", 0.8355, 0.6856, 0.9597], ["O", 0.5035, 0.5079, 0.6301], ["Tm", 0.7707, 0.3119, 0.7556], ["O", 0.871, 0.1777, 0.7654], ["O", 0.3185, 0.6617, 0.784], ["O", 0.109, 0.7586, 0.7864], ["O", 0.6619, 0.287, 0.7928], ["O", 0.1752, 0.8349, 0.9603], ["O", 0.1775, 0.3457, 0.792], ["Tm", 0.6591, 0.687, 0.9347], ["O", 0.3178, 0.3251, 0.9158], ["O", 0.6982, 0.4713, 0.8432], ["O", 0.8278, 0.6685, 0.6277], ["N", 0.5197, 0.8417, 0.8485], ["O", 0.4696, 0.6738, 0.9167], ["O", 0.3349, 0.6657, 0.9634], ["Tm", 0.3632, 0.6528, 0.8778], ["Zn", 0.4498, 0.0663, 0.8733], ["Zn", 0.3987, 0.756, 0.8176], ["O", 0.6196, 0.4464, 0.6819], ["O", 0.483, 0.9862, 0.6288], ["O", 0.5247, 0.2467, 0.8945], ["Zn", 0.0051, 0.336, 0.6493], ["Zn", 0.0163, 0.8503, 0.9448], ["O", 0.7764, 0.8621, 0.906], ["Zn", 0.9656, 0.794, 0.7629], ["O", 0.709, 0.4568, 0.7357], ["Zn", 0.6441, 0.1619, 0.645], ["O", 0.2627, 0.8572, 0.6797], ["O", 0.281, 0.9648, 0.849], ["Zn", 0.2977, 0.3018, 0.7695], ["O", 0.9645, 0.6313, 0.6731], ["Zn", 0.2358, 0.466, 0.7051], ["Zn", 0.0108, 0.5639, 0.7947], ["O", 0.9899, 0.9931, 0.6287], ["O", 0.8302, 0.0423, 0.8172], ["Zn", 0.5006, 0.3367, 0.6506], ["O", 0.5412, 0.8565, 0.6869], ["N", 0.5586, 0.6258, 0.7309], ["Zn", 0.2447, 0.7497, 0.758], ["Zn", 0.3259, 0.006, 0.6503], ["Zn", 0.095, 0.5008, 0.8418], ["O", 0.5002, 0.9895, 0.9602], ["Zn", 0.1863, 0.1882, 0.9467], ["O", 0.1657, 0.33, 0.6284], ["Zn", 0.1425, 0.4422, 0.7606], ["O", 0.0977, 0.2827, 0.7264], ["O", 0.3321, 0.174, 0.6322], ["O", 0.5044, 0.5032, 0.961], ["Zn", 0.2697, 0.0626, 0.7567], ["Zn", 0.1724, 0.6632, 0.9458], ["O", 0.3447, 0.1588, 0.9605], ["O", 0.1811, 0.4355, 0.8684], ["Zn", 0.9704, 0.0897, 0.7473], ["O", 0.0776, 0.0506, 0.8633], ["Tm", 0.5045, 0.3306, 0.9361], ["Zn", 0.0497, 0.4321, 0.8984], ["Zn", 0.5048, 0.8353, 0.6479], ["Zn", 0.2376, 0.1116, 0.8359], ["Zn", 0.3278, 0.4847, 0.6474], ["Zn", 0.4941, 0.8268, 0.9452], ["O", 0.3402, 0.6628, 0.6308], ["O", 0.8143, 0.7812, 0.8485], ["O", 0.1901, 0.6343, 0.9052], ["O", 0.0687, 0.9893, 0.7471], ["Zn", 0.7543, 0.3408, 0.8287], ["Zn", 0.6405, 0.5615, 0.7621], ["Zn", 0.4656, 0.6803, 0.7577], ["Zn", 0.6355, 0.7624, 0.852], ["O", 0.8005, 0.9981, 0.7215]]}, "structure_after_r2scan": {"lattice_angstrom": [[9.567, 5.524, 0.0], [-9.567, 5.524, 0.0], [0.0, 0.0, 47.508]], "sites_fractional": [["Ga", 0.9972, 0.4964, 0.5895], ["Ga", 0.1616, 0.8325, 0.5906], ["Ga", 0.9975, 0.9969, 0.59], ["Ga", 0.1632, 0.3296, 0.5899], ["Ga", 0.3328, 0.6641, 0.591], ["Ga", 0.3308, 0.1656, 0.5922], ["Ga", 0.4996, 0.5009, 0.5903], ["Ga", 0.6668, 0.8331, 0.5909], ["Ga", 0.4943, 0.996, 0.5904], ["Ga", 0.6654, 0.3333, 0.59], ["Ga", 0.8315, 0.6662, 0.5895], ["Ga", 0.8275, 0.1664, 0.5903], ["N", 0.1668, 0.6663, 0.5777], ["N", 0.3297, 0.9997, 0.5776], ["N", 0.1657, 0.164, 0.5773], ["N", 0.3311, 0.4981, 0.5772], ["N", 0.4985, 0.831, 0.5775], ["N", 0.4968, 0.3319, 0.5777], ["N", 0.6646, 0.6669, 0.5768], ["N", 0.8315, 0.0006, 0.5773], ["N", 0.6606, 0.1641, 0.5769], ["N", 0.8315, 0.4989, 0.5765], ["N", 0.9972, 0.8318, 0.5762], ["N", 0.9968, 0.3295, 0.5766], ["Ga", 0.1671, 0.667, 0.5363], ["Ga", 0.3329, 0.0004, 0.5363], ["Ga", 0.167, 0.1662, 0.5362], ["Ga", 0.3331, 0.5, 0.536], ["Ga", 0.4999, 0.833, 0.5362], ["Ga", 0.4992, 0.3328, 0.5363], ["Ga", 0.6665, 0.667, 0.5359], ["Ga", 0.8331, 0.0001, 0.5361], ["Ga", 0.6659, 0.1663, 0.5359], ["Ga", 0.8331, 0.5, 0.5357], ["Ga", 0.9998, 0.8332, 0.5356], ["Ga", 0.9996, 0.3326, 0.5358], ["N", 0.0, 0.5, 0.5224], ["N", 0.1667, 0.8333, 0.5224], ["N", 0.0, 0.0, 0.5224], ["N", 0.1667, 0.3333, 0.5224], ["N", 0.3333, 0.6667, 0.5224], ["N", 0.3333, 0.1667, 0.5224], ["N", 0.5, 0.5, 0.5224], ["N", 0.6667, 0.8333, 0.5224], ["N", 0.5, 0.0, 0.5224], ["N", 0.6667, 0.3333, 0.5224], ["N", 0.8333, 0.6667, 0.5224], ["N", 0.8333, 0.1667, 0.5224], ["Ga", 0.0, 0.5, 0.4812], ["Ga", 0.1667, 0.8333, 0.4812], ["Ga", 0.0, 0.0, 0.4812], ["Ga", 0.1667, 0.3333, 0.4812], ["Ga", 0.3333, 0.6667, 0.4812], ["Ga", 0.3333, 0.1667, 0.4812], ["Ga", 0.5, 0.5, 0.4812], ["Ga", 0.6667, 0.8333, 0.4812], ["Ga", 0.5, 0.0, 0.4812], ["Ga", 0.6667, 0.3333, 0.4812], ["Ga", 0.8333, 0.6667, 0.4812], ["Ga", 0.8333, 0.1667, 0.4812], ["N", 0.1667, 0.6667, 0.4678], ["N", 0.3333, 1.0, 0.4678], ["N", 0.1667, 0.1667, 0.4678], ["N", 0.3333, 0.5, 0.4678], ["N", 0.5, 0.8333, 0.4678], ["N", 0.5, 0.3333, 0.4678], ["N", 0.6667, 0.6667, 0.4678], ["N", 0.8333, 1.0, 0.4678], ["N", 0.6667, 0.1667, 0.4678], ["N", 0.8333, 0.5, 0.4678], ["N", 0.0, 0.8333, 0.4678], ["N", 1.0, 0.3333, 0.4678], ["Ga", 0.1667, 0.6667, 0.4266], ["Ga", 0.3333, 1.0, 0.4266], ["Ga", 0.1667, 0.1667, 0.4266], ["Ga", 0.3333, 0.5, 0.4266], ["Ga", 0.5, 0.8333, 0.4266], ["Ga", 0.5, 0.3333, 0.4266], ["Ga", 0.6667, 0.6667, 0.4266], ["Ga", 0.8333, 1.0, 0.4266], ["Ga", 0.6667, 0.1667, 0.4266], ["Ga", 0.8333, 0.5, 0.4266], ["Ga", 0.0, 0.8333, 0.4266], ["Ga", 1.0, 0.3333, 0.4266], ["N", 0.0, 0.5, 0.4131], ["N", 0.1667, 0.8333, 0.4131], ["N", 0.0, 0.0, 0.4131], ["N", 0.1667, 0.3333, 0.4131], ["N", 0.3333, 0.6667, 0.4131], ["N", 0.3333, 0.1667, 0.4131], ["N", 0.5, 0.5, 0.4131], ["N", 0.6667, 0.8333, 0.4131], ["N", 0.5, 0.0, 0.4131], ["N", 0.6667, 0.3333, 0.4131], ["N", 0.8333, 0.6667, 0.4131], ["N", 0.8333, 0.1667, 0.4131], ["Ga", 0.0, 0.5, 0.3719], ["Ga", 0.1667, 0.8333, 0.3719], ["Ga", 0.0, 0.0, 0.3719], ["Ga", 0.1667, 0.3333, 0.3719], ["Ga", 0.3333, 0.6667, 0.3719], ["Ga", 0.3333, 0.1667, 0.3719], ["Ga", 0.5, 0.5, 0.3719], ["Ga", 0.6667, 0.8333, 0.3719], ["Ga", 0.5, 0.0, 0.3719], ["Ga", 0.6667, 0.3333, 0.3719], ["Ga", 0.8333, 0.6667, 0.3719], ["Ga", 0.8333, 0.1667, 0.3719], ["N", 0.1667, 0.6667, 0.3584], ["N", 0.3333, 1.0, 0.3584], ["N", 0.1667, 0.1667, 0.3584], ["N", 0.3333, 0.5, 0.3584], ["N", 0.5, 0.8333, 0.3584], ["N", 0.5, 0.3333, 0.3584], ["N", 0.6667, 0.6667, 0.3584], ["N", 0.8333, 1.0, 0.3584], ["N", 0.6667, 0.1667, 0.3584], ["N", 0.8333, 0.5, 0.3584], ["N", 0.0, 0.8333, 0.3584], ["N", 1.0, 0.3333, 0.3584], ["H", 0.3333, 1.0, 0.337], ["H", 0.1667, 0.1667, 0.337], ["H", 0.3333, 0.5, 0.337], ["H", 0.5, 0.8333, 0.337], ["H", 0.6667, 0.6667, 0.337], ["H", 0.6667, 0.1667, 0.337], ["H", 0.8333, 0.5, 0.337], ["H", 0.0, 0.8333, 0.337], ["H", 1.0, 0.3333, 0.337], ["Ga", 0.9997, 0.5013, 0.9991], ["Ga", 0.1687, 0.8335, 0.0006], ["Ga", 0.0022, 0.0053, 0.9971], ["Ga", 0.1699, 0.3383, 0.0012], ["Ga", 0.3364, 0.67, 0.0019], ["Ga", 0.3347, 0.1646, 0.0008], ["Ga", 0.5007, 0.5012, 0.0001], ["Ga", 0.6685, 0.839, 0.9989], ["Ga", 0.5052, 0.0021, 0.0001], ["Ga", 0.6721, 0.3377, 0.9987], ["Ga", 0.8331, 0.6693, 0.9995], ["Ga", 0.8333, 0.168, 0.0009], ["N", 0.1676, 0.6677, 0.0139], ["N", 0.3356, 0.9997, 0.0137], ["N", 0.1689, 0.1688, 0.0129], ["N", 0.3366, 0.5027, 0.0142], ["N", 0.504, 0.8361, 0.0141], ["N", 0.5017, 0.334, 0.0128], ["N", 0.6668, 0.6702, 0.0127], ["N", 0.8361, 0.001, 0.0132], ["N", 0.6682, 0.1711, 0.0135], ["N", 0.8345, 0.5044, 0.0135], ["N", 0.0018, 0.8373, 0.0123], ["N", 0.0017, 0.3354, 0.0139], ["Ga", 0.1662, 0.6664, 0.0547], ["Ga", 0.3338, 0.9997, 0.0547], ["Ga", 0.1663, 0.1663, 0.0542], ["Ga", 0.3339, 0.5002, 0.055], ["Ga", 0.5012, 0.834, 0.0548], ["Ga", 0.5008, 0.3335, 0.0542], ["Ga", 0.6669, 0.6676, 0.0541], ["Ga", 0.834, 0.9998, 0.0542], ["Ga", 0.6668, 0.1677, 0.0544], ["Ga", 0.8335, 0.5006, 0.0543], ["Ga", 0.0, 0.8342, 0.0539], ["Ga", 0.0001, 0.3339, 0.0546], ["N", 0.0, 0.5, 0.0681], ["N", 0.1667, 0.8333, 0.0681], ["N", 0.0, 0.0, 0.0681], ["N", 0.1667, 0.3333, 0.0681], ["N", 0.3333, 0.6667, 0.0681], ["N", 0.3333, 0.1667, 0.0681], ["N", 0.5, 0.5, 0.0681], ["N", 0.6667, 0.8333, 0.0681], ["N", 0.5, 0.0, 0.0681], ["N", 0.6667, 0.3333, 0.0681], ["N", 0.8333, 0.6667, 0.0681], ["N", 0.8333, 0.1667, 0.0681], ["Ga", 0.0, 0.5, 0.1093], ["Ga", 0.1667, 0.8333, 0.1093], ["Ga", 0.0, 0.0, 0.1093], ["Ga", 0.1667, 0.3333, 0.1093], ["Ga", 0.3333, 0.6667, 0.1093], ["Ga", 0.3333, 0.1667, 0.1093], ["Ga", 0.5, 0.5, 0.1093], ["Ga", 0.6667, 0.8333, 0.1093], ["Ga", 0.5, 0.0, 0.1093], ["Ga", 0.6667, 0.3333, 0.1093], ["Ga", 0.8333, 0.6667, 0.1093], ["Ga", 0.8333, 0.1667, 0.1093], ["N", 0.1667, 0.6667, 0.1228], ["N", 0.3333, 1.0, 0.1228], ["N", 0.1667, 0.1667, 0.1228], ["N", 0.3333, 0.5, 0.1228], ["N", 0.5, 0.8333, 0.1228], ["N", 0.5, 0.3333, 0.1228], ["N", 0.6667, 0.6667, 0.1228], ["N", 0.8333, 1.0, 0.1228], ["N", 0.6667, 0.1667, 0.1228], ["N", 0.8333, 0.5, 0.1228], ["N", 0.0, 0.8333, 0.1228], ["N", 1.0, 0.3333, 0.1228], ["Ga", 0.1667, 0.6667, 0.164], ["Ga", 0.3333, 1.0, 0.164], ["Ga", 0.1667, 0.1667, 0.164], ["Ga", 0.3333, 0.5, 0.164], ["Ga", 0.5, 0.8333, 0.164], ["Ga", 0.5, 0.3333, 0.164], ["Ga", 0.6667, 0.6667, 0.164], ["Ga", 0.8333, 1.0, 0.164], ["Ga", 0.6667, 0.1667, 0.164], ["Ga", 0.8333, 0.5, 0.164], ["Ga", 0.0, 0.8333, 0.164], ["Ga", 1.0, 0.3333, 0.164], ["N", 0.0, 0.5, 0.1775], ["N", 0.1667, 0.8333, 0.1775], ["N", 0.0, 0.0, 0.1775], ["N", 0.1667, 0.3333, 0.1775], ["N", 0.3333, 0.6667, 0.1775], ["N", 0.3333, 0.1667, 0.1775], ["N", 0.5, 0.5, 0.1775], ["N", 0.6667, 0.8333, 0.1775], ["N", 0.5, 0.0, 0.1775], ["N", 0.6667, 0.3333, 0.1775], ["N", 0.8333, 0.6667, 0.1775], ["N", 0.8333, 0.1667, 0.1775], ["Ga", 0.0, 0.5, 0.2187], ["Ga", 0.1667, 0.8333, 0.2187], ["Ga", 0.0, 0.0, 0.2187], ["Ga", 0.1667, 0.3333, 0.2187], ["Ga", 0.3333, 0.6667, 0.2187], ["Ga", 0.3333, 0.1667, 0.2187], ["Ga", 0.5, 0.5, 0.2187], ["Ga", 0.6667, 0.8333, 0.2187], ["Ga", 0.5, 0.0, 0.2187], ["Ga", 0.6667, 0.3333, 0.2187], ["Ga", 0.8333, 0.6667, 0.2187], ["Ga", 0.8333, 0.1667, 0.2187], ["N", 0.1667, 0.6667, 0.2321], ["N", 0.3333, 1.0, 0.2321], ["N", 0.1667, 0.1667, 0.2321], ["N", 0.3333, 0.5, 0.2321], ["N", 0.5, 0.8333, 0.2321], ["N", 0.5, 0.3333, 0.2321], ["N", 0.6667, 0.6667, 0.2321], ["N", 0.8333, 1.0, 0.2321], ["N", 0.6667, 0.1667, 0.2321], ["N", 0.8333, 0.5, 0.2321], ["N", 0.0, 0.8333, 0.2321], ["N", 1.0, 0.3333, 0.2321], ["H", 0.3333, 1.0, 0.2536], ["H", 0.1667, 0.1667, 0.2536], ["H", 0.3333, 0.5, 0.2536], ["H", 0.5, 0.8333, 0.2536], ["H", 0.6667, 0.6667, 0.2536], ["H", 0.6667, 0.1667, 0.2536], ["H", 0.8333, 0.5, 0.2536], ["H", 0.0, 0.8333, 0.2536], ["H", 1.0, 0.3333, 0.2536], ["O", 0.3706, 0.2733, 0.7318], ["Zn", 0.2109, 0.1869, 0.7073], ["Zn", 0.3374, 0.5084, 0.9422], ["Zn", 0.2546, 0.8553, 0.8221], ["N", 0.8224, 0.6378, 0.789], ["O", 0.6546, 0.8428, 0.785], ["O", 0.9954, 0.2296, 0.911], ["O", 0.3144, 0.2752, 0.8495], ["Zn", 0.9012, 0.1705, 0.7058], ["Zn", 0.6652, 0.6479, 0.6504], ["O", 0.8097, 0.1658, 0.6294], ["O", 0.9904, 0.7498, 0.9096], ["N", 0.0097, 0.0144, 0.9561], ["O", 0.7867, 0.7647, 0.6803], ["Zn", 0.6599, 0.3213, 0.6988], ["Tm", 0.1631, 0.6651, 0.6538], ["O", 0.9691, 0.4595, 0.7572], ["O", 0.1425, 0.0208, 0.6836], ["N", 0.9962, 0.5002, 0.9596], ["Zn", 0.9228, 0.9633, 0.8373], ["O", 0.9926, 0.4868, 0.628], ["O", 0.8789, 0.4315, 0.897], ["Zn", 0.1418, 0.1556, 0.6506], ["O", 0.6015, 0.0643, 0.7422], ["Zn", 0.7758, 0.6391, 0.7161], ["Zn", 0.711, 0.3079, 0.8814], ["Zn", 0.3551, 0.421, 0.8207], ["N", 0.9366, 0.4035, 0.8182], ["O", 0.6702, 0.853, 0.9592], ["Tm", 0.8436, 0.5213, 0.9336], ["O", 0.4719, 0.4019, 0.7907], ["O", 0.9717, 0.1546, 0.6696], ["Tm", 0.9931, 0.5269, 0.7134], ["O", 0.8336, 0.3046, 0.7066], ["Zn", 0.6888, 0.0198, 0.8431], ["O", 0.9763, 0.7156, 0.726], ["Tm", 0.4645, 0.9709, 0.7078], ["N", 0.3118, 0.0438, 0.8053], ["O", 0.6443, 0.5072, 0.9111], ["O", 0.4756, 0.5589, 0.8527], ["O", 0.8383, 0.1674, 0.9627], ["Zn", 0.4712, 0.216, 0.7991], ["O", 0.325, 0.3875, 0.6821], ["O", 0.1798, 0.3485, 0.9616], ["Zn", 0.7083, 0.989, 0.7579], ["O", 0.2913, 0.9035, 0.7387], ["Zn", 0.9969, 0.3341, 0.9486], ["Zn", 0.922, 0.8412, 0.8861], ["O", 0.1511, 0.8327, 0.6293], ["Zn", 0.9703, 0.2561, 0.8048], ["O", 0.6778, 0.3609, 0.9601], ["Zn", 0.347, 0.9898, 0.9451], ["O", 0.1091, 0.4817, 0.6783], ["O", 0.3795, 0.906, 0.9106], ["O", 0.6722, 0.8365, 0.6304], ["O", 0.6664, 0.3353, 0.6293], ["Tm", 0.9818, 0.8277, 0.6588], ["Zn", 0.759, 0.7632, 0.7885], ["Tm", 0.8449, 0.0295, 0.934], ["O", 0.2101, 0.5766, 0.7317], ["O", 0.2133, 0.6996, 0.8496], ["Zn", 0.675, 0.8142, 0.7064], ["O", 0.6414, 0.1554, 0.8544], ["Zn", 0.8322, 0.0084, 0.6459], ["Zn", 0.7773, 0.5944, 0.829], ["Zn", 0.8304, 0.5007, 0.646], ["Zn", 0.4897, 0.453, 0.7097], ["Zn", 0.1464, 0.8816, 0.7117], ["Tm", 0.1515, 0.2374, 0.8808], ["Tm", 0.1805, 0.7901, 0.8889], ["Tm", 0.5078, 0.4036, 0.8741], ["O", 0.5333, 0.147, 0.6792], ["O", 0.8284, 0.6817, 0.96], ["O", 0.5015, 0.5047, 0.6296], ["Tm", 0.7625, 0.2732, 0.7536], ["O", 0.884, 0.1706, 0.7685], ["O", 0.3771, 0.6833, 0.7817], ["O", 0.1308, 0.7439, 0.788], ["O", 0.6589, 0.3022, 0.7889], ["O", 0.1719, 0.8301, 0.9606], ["O", 0.1888, 0.3455, 0.7905], ["Tm", 0.6519, 0.6788, 0.9338], ["O", 0.3101, 0.3093, 0.9123], ["O", 0.6759, 0.4271, 0.8487], ["O", 0.8282, 0.6647, 0.628], ["N", 0.5349, 0.8381, 0.8505], ["O", 0.4641, 0.661, 0.9144], ["O", 0.3393, 0.6697, 0.9629], ["Tm", 0.3583, 0.6441, 0.8748], ["Zn", 0.466, 0.0496, 0.8787], ["Zn", 0.4891, 0.7779, 0.8129], ["O", 0.6203, 0.4532, 0.678], ["O", 0.4825, 0.9847, 0.6296], ["O", 0.5212, 0.2308, 0.8974], ["Zn", 0.9994, 0.3277, 0.6498], ["Zn", 0.011, 0.847, 0.9463], ["O", 0.7638, 0.8496, 0.902], ["Zn", 0.9895, 0.7756, 0.7657], ["O", 0.7202, 0.4389, 0.733], ["Zn", 0.644, 0.1581, 0.6463], ["O", 0.2671, 0.8523, 0.6807], ["O", 0.2847, 0.9621, 0.8609], ["Zn", 0.3082, 0.3113, 0.7655], ["O", 0.9662, 0.6282, 0.6734], ["Zn", 0.2226, 0.4501, 0.7052], ["Zn", 0.9675, 0.5524, 0.7924], ["O", 0.9913, 0.9882, 0.6289], ["O", 0.8693, 0.0879, 0.8272], ["Zn", 0.4969, 0.3327, 0.6489], ["O", 0.5483, 0.8598, 0.6866], ["N", 0.5984, 0.6338, 0.7298], ["Zn", 0.2546, 0.7287, 0.7597], ["Zn", 0.3232, 0.9991, 0.6512], ["Zn", 0.0852, 0.5105, 0.841], ["O", 0.5046, 0.9933, 0.9619], ["Zn", 0.1791, 0.1837, 0.9448], ["O", 0.1632, 0.3253, 0.6288], ["Zn", 0.1174, 0.4128, 0.7597], ["O", 0.0988, 0.2638, 0.7268], ["O", 0.3301, 0.1677, 0.6326], ["O", 0.4968, 0.4989, 0.9607], ["Zn", 0.2536, 0.0027, 0.7679], ["Zn", 0.169, 0.6528, 0.9468], ["O", 0.3336, 0.1508, 0.9609], ["O", 0.1729, 0.4296, 0.8654], ["Zn", 0.9861, 0.0835, 0.7508], ["O", 0.0604, 0.02, 0.8666], ["Tm", 0.4991, 0.3212, 0.9371], ["Zn", 0.0429, 0.4221, 0.8962], ["Zn", 0.5068, 0.832, 0.6478], ["Zn", 0.2401, 0.0825, 0.8396], ["Zn", 0.3272, 0.4814, 0.6471], ["Zn", 0.4806, 0.8312, 0.9402], ["O", 0.339, 0.6591, 0.6312], ["O", 0.8203, 0.7679, 0.8482], ["O", 0.1885, 0.6151, 0.9066], ["O", 0.0732, 0.9755, 0.7555], ["Zn", 0.7405, 0.3122, 0.8263], ["Zn", 0.6531, 0.478, 0.7693], ["Zn", 0.4982, 0.6665, 0.757], ["Zn", 0.6515, 0.7635, 0.864], ["O", 0.8181, 0.9872, 0.7247]]}, "definitions": "The barrier for holes is the channel's valence edge less the insulator's, and that for electrons is the insulator's conduction edge less the channel's. By our own rule, the glass's valence edge passes over one filled level for every 20 anions, which in oxides usually puts it 0.2 to 0.7 eV under the highest, and with nitrogen can put it further. Its conduction edge passes over up to as many empty levels that are spread over fewer than ten atoms.", "run_times": ["r²SCAN and HSE06 on the channel's crystal in our DFT code (4 atoms): 11 s on 16 vCPUs (Intel Xeon).", "melt, quench and vibrations of the glass with PET-MAD, 6 runs (133 atoms): 1,304 to 1,911 s each on 4 vCPUs (Intel Xeon).", "r²SCAN relaxation of the glass in our DFT code, 6 runs (133 atoms): 238 to 992 s each on 16 vCPUs (AMD EPYC, Intel Xeon).", "levels of the glass in our DFT code, once with HSE06 and twice with dielectric-dependent PBE0, 6 runs (133 atoms): 801 to 1,155 s each on 16 vCPUs (Intel Xeon).", "melt and quench of the insulator on the channel with PET-MAD, 10 runs (310 atoms): 680 to 1,289 s each on 16 vCPUs (AMD EPYC, Intel Xeon).", "r²SCAN relaxation of the stack in our DFT code, 10 runs (400 atoms): 416 to 862 s each on 16 vCPUs (AMD EPYC, Intel Xeon)."]}